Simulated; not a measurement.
{"formula": "CsNiUS3", "space_group": "Cmcm", "property": "band gap", "method": {"name": "HSE06, without phonons or spin–orbit coupling", "program": "dft", "known_error": "We have no test on such magnets, and in our tests on four magnetic dioxides of actinides HSE06 missed the measured gap by 0.3 eV on average."}, "notes": ["HSE06's band edges were sought on its k-mesh, at points where the ground state's bands lie at or near their edges, and where its own levels pointed to a narrower gap. So a place that symmetry doesn't fix is usually taken from those bands, and is only rough.", "HSE06 can open a false gap in a magnetic chalcogenide, pnictide or intermetallic compound of V, Cr, Fe, Co or Ni that is really a metal, or make a real gap far too wide: in one of our tests three times the measured one.", "HSE06 with spin–orbit coupling isn't set up here for magnets.", "Spin–orbit coupling, which is left out, splits a partly filled f shell, and may change this gap markedly.", "Coordinates of k are in the reciprocal axes of the conventional cell.", "The remaining notes are on the crystal's structure and ground state.", "A partly filled 5f shell has several states in r²SCAN, and a calculation can end in one that is up to 0.1 eV per atom above the lowest, with another gap and another ranking of the magnetic orders.", "The ground state's moments on uranium are the spins alone, without the orbital moments that spin–orbit coupling brings. The real moments on uranium, and their order, may be quite different, or they may vanish.", "r²SCAN puts the filled 5f levels of uranium too high and the empty ones too low, which can close a gap, and then makes its magnetic order unreliable.", "Without a U, r²SCAN+rVV10 can turn an insulating sulfide or selenide with moments into a metal, as r²SCAN did GaV₄S₈ in our tests, though most such metals had no gap in HSE06 either.", "r²SCAN+rVV10 can give a metal moments that are too large, or that the real one lacks, and can choose the wrong order."], "caution": "The crystal's structure or ground state is in some doubt; see the notes after the results.", "values": {"band_gap_eV": 1.7, "gap_type": "direct", "valence_top_at": "near k = (0, 0.67, 0)", "conduction_bottom_at": "near k = (0, 0.67, 0)", "least_direct_gap_eV": 1.7, "band_gap_with_spin_orbit_eV": null}, "structure": {"cell": {"a": 3.894, "b": 15.154, "c": 10.2}, "sites": [["Cs", "4c", 0, 0.2618, 0.25], ["Ni", "4c", 0, 0.5322, 0.25], ["U", "4a", 0, 0, 0], ["S", "4c", 0, 0.9524, 0.25], ["S", "8f", 0, 0.3856, 0.5642]], "relaxed_in": "r²SCAN+rVV10", "starting_structure": "a calculated one from the Open Quantum Materials Database"}, "ground_state": {"method": "r²SCAN+rVV10", "program": "dft", "energy_above_hull_meV_per_atom": 0, "band_gap_eV": 0.0, "band_gap_with_spin_orbit_eV": 0.0, "magnetic_order": "ferrimagnetic", "kind_of_order_is_decided_in_this_method": false}, "notes_on_the_results": {"notes": ["Both edges belong to the majority spin.", "The valence bands are as high at the zone-boundary point k = (0, 1, 0), to within 0.01 eV.", "The structure was relaxed as a metal's, since r²SCAN+rVV10 leaves it no gap.", "The remaining notes are on the crystal's structure and ground state.", "The magnetic order is undecided, since the lowest states are too close to rank with confidence."]}, "run_times": {"this_property": ["HSE06 single point with band energies (12 atoms, 81 k-points, bands at 9 k-points, spin-polarised): 28 min on 16 vCPUs (Intel Xeon).", "HSE06 single point with band energies (12 atoms, 81 k-points, bands at 9 k-points, spin-polarised): 5.1 min on 32 vCPUs (AMD EPYC).", "PBEsol+U single point, 3 runs (12 atoms, 10 k-points, spin-polarised): 31 s to 2.5 min each on 4 vCPUs (Intel Xeon), summing to 3.9 min.", "PBEsol+U search for the lowest filling of the orbitals (12 atoms, 10 k-points, spin-polarised, light settings): 77 s on 4 vCPUs (Intel Xeon).", "Together these used 10 vCPU-hours."]}}